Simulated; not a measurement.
{"formula": "Cu2O", "space_group": "Fd-3m", "property": "phonon spectrum", "method": {"name": "harmonic phonons by finite displacements in r²SCAN", "program": "Our DFT code for the forces and phonopy 4.13 for the interpolation, with our own scripts for the force constants and sums", "known_error": "In our tests of r²SCAN, 11 of 136 crystals with a measured structure had an imaginary mode, and in 7 crystals whose lowest mode was at 20i to 73i cm⁻¹, VASP's lay within 9 cm⁻¹ of it."}, "notes": ["The force constants are from frozen waves at 6 distinct wavevectors, on a superlattice that is at least 16 Å across.", "The LO–TO splitting is from Born charges and ε∞ found by perturbation theory in our DFT code with r²SCAN.", "The optical frequencies at Γ are without the shift of the longitudinal modes.", "The zone's boundary is listed only where a wave doubles the cell.", "The dispersion's lines are in the reciprocal axes of the conventional cell, and run from Γ up to the wave that doubles the primitive cell. A point with * is interpolated, which is least sure for the lowest branches, and can make a real mode imaginary. At ζ = 0 the longitudinal modes have their shift for that direction. A mode with * that lies below the lowest calculated one may be the interpolation's own error.", "A negative frequency is an imaginary one.", "The remaining notes are on the crystal's structure and ground state.", "r²SCAN binds monovalent Cu in oxides too weakly against divalent Cu and the metal, by about 0.1 eV for each Cu atom in our test against measurement. So it makes Cu₂O unstable against CuO and Cu, though the real one is stable.", "r²SCAN puts Cu's and Ag's filled d levels too high, so such a compound's gap is typically 0.8 to 1.5 eV too narrow, and can close."], "caution": "Some of these results are doubtful; see the notes after them.", "structure": {"origin_choice": 2, "cell": {"a": 8.374}, "sites": [["Cu", "16c", 0, 0, 0], ["O", "8a", 0.125, 0.125, 0.125]], "relaxed_in": "r²SCAN", "starting_structure": "a calculated one from the Open Quantum Materials Database"}, "values": {"has_imaginary_modes": true, "most_imaginary_frequency_cm-1": -27, "most_imaginary_at": "X", "highest_frequency_cm-1": 699, "optical_frequencies_at_gamma_cm-1": [103, 103, 103, 117, 117, 143, 143, 143, 377, 573, 573, 573, 690, 690, 690], "highest_longitudinal_frequency_at_gamma_cm-1": 699, "frequencies_at_zone_boundary_cm-1": {"X": [-27, -27, 96, 96, 100, 100, 110, 110, 115, 115, 256, 256, 608, 608, 651, 651, 663, 663], "L": [-14, -14, 91, 102, 102, 103, 110, 110, 132, 132, 165, 320, 592, 592, 647, 650, 678, 678]}, "dispersion_cm-1": {"(ζ, 0, 0)": {"ζ = 0": [0, 0, 0, 103, 103, 103, 117, 117, 143, 143, 144, 377, 573, 573, 573, 690, 690, 699], "ζ = 1/4*": [-7, -7, 40, 102, 102, 103, 116, 116, 138, 138, 151, 366, 577, 577, 581, 688, 688, 696], "ζ = 1/2": [-16, -16, 71, 101, 101, 105, 113, 115, 127, 127, 174, 338, 588, 588, 602, 680, 680, 687], "ζ = 3/4*": [-24, -24, 89, 98, 98, 107, 107, 112, 118, 118, 212, 299, 601, 601, 627, 669, 669, 672], "ζ = 1": [-27, -27, 96, 96, 100, 100, 110, 110, 115, 115, 256, 256, 608, 608, 651, 651, 663, 663]}, "(ζ, ζ, 0)": {"ζ = 0": [0, 0, 0, 103, 103, 103, 117, 117, 143, 143, 144, 377, 573, 573, 573, 690, 690, 699], "ζ = 1/4*": [-10, -6, 55, 102, 103, 103, 115, 115, 134, 140, 152, 357, 578, 581, 590, 685, 687, 691], "ζ = 1/2": [-22, -14, 85, 100, 102, 104, 104, 112, 122, 132, 188, 315, 592, 600, 623, 671, 672, 678], "ζ = 3/4*": [-29, -23, 94, 95, 97, 101, 106, 110, 118, 121, 234, 275, 604, 611, 647, 653, 663, 668], "ζ = 1": [-27, -27, 96, 96, 100, 100, 110, 110, 115, 115, 256, 256, 608, 608, 651, 651, 663, 663]}, "(ζ, ζ, ζ)": {"ζ = 0": [0, 0, 0, 103, 103, 103, 117, 117, 143, 143, 144, 377, 573, 573, 573, 690, 690, 699], "ζ = 1/8*": [-4, -4, 35, 103, 103, 103, 116, 116, 141, 141, 146, 369, 575, 575, 580, 689, 689, 696], "ζ = 1/4*": [-9, -9, 65, 103, 103, 103, 114, 114, 137, 137, 152, 350, 582, 582, 599, 685, 685, 686], "ζ = 3/8*": [-13, -13, 84, 102, 102, 103, 112, 112, 134, 134, 160, 329, 588, 588, 624, 670, 680, 680], "ζ = 1/2": [-14, -14, 91, 102, 102, 103, 110, 110, 132, 132, 165, 320, 592, 592, 647, 650, 678, 678]}}, "density_of_states": {"bin_width_cm-1": 40, "percent_of_modes": [0, 1, 34, 9, 3, 2, 1, 3, 2, 0, 0, 0, 0, 0, 7, 8, 15, 3], "percent_imaginary": 11.1}, "mean_frequency_cm-1": null, "zero_point_energy_meV_per_atom": null, "vibrational_entropy_J_per_K_mol_atoms": null, "isochoric_heat_capacity_J_per_K_mol_atoms": null}, "measured": ["Measured on Cu2O (cuprite, Pn-3m): highest zone-centre phonon 605 cm⁻¹ (single crystal, infrared reflectance with Kramers-Kronig transformation)."], "ground_state": {"method": "r²SCAN", "program": "our DFT code", "energy_above_hull_meV_per_atom": 241, "magnetic_order": "none"}, "notes_on_the_results": {"notes": ["There are imaginary modes at 5 of the 6 wavevectors that were calculated. The lowest calculated mode is 27i cm⁻¹ at X. It has 78% of its kinetic energy on Cu and 22% on O, and moves the atoms mostly across the wavevector. O moves furthest. So the crystal would distort at 0 K, unless zero-point motion prevents it. Heat can make such a structure stable, which harmonic phonons can't show.", "The sums over the modes don't count as values, since they need every mode to be real. With every imaginary mode, which is 11.1% of all, taken as a real one of the same size, the sums over the zone give a mean frequency of 291 cm⁻¹, a zero-point energy of 54.1 meV per atom, and at 298 K an entropy of 32.3 and a heat capacity of 20.0 J/(K·mol of atoms). The lowest gap in the spectrum runs from 377 to 573 cm⁻¹.", "The remaining notes are on the crystal's structure and ground state.", "Another structure of this formula, a measured one (COD 9007497) in space group Pn-3m, lies 215 meV per atom below the crystal."]}, "run_times": {"this_property": ["Our DFT code, r²SCAN single point, 3 runs (6 atoms, 256 k-points): 6 to 33 s each on 4 vCPUs (AMD EPYC), summing to 63 s.", "Our DFT code, r²SCAN single point, 12 runs: from 16 s (12 atoms, 128 k-points) to 37 s (24 atoms, 64 k-points) on 16 vCPUs (AMD EPYC), summing to 5.5 min.", "Our DFT code, r²SCAN DFPT permittivity and Born charges with their ground state (6 atoms, 6×6×6 k-mesh, further k-points of its own for the field's response): 36 s on 4 vCPUs (AMD EPYC).", "phonopy, phonon spectrum and thermal properties from given force constants (6 atoms): 3 s on 4 vCPUs (Intel Xeon).", "phonopy, phonon density of states from given force constants (6 atoms): 2 s on 4 vCPUs (Intel Xeon).", "phonopy, phonon dispersion from given force constants (6 atoms): 1 s on 4 vCPUs (Intel Xeon).", "Together these used 95 vCPU-minutes."]}}